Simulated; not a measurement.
{"formula": "Mo9Ni7P6", "space_group": "P-1", "property": "plasma frequency and Fermi velocity", "method": {"name": "r²SCAN", "program": "The DFT code and BoltzTraP2 26.3.1", "known_error": "In our tests on 28 metals, its plasma frequencies missed the measured ones by 13% in the median and were mostly too high, most of all in the magnets Fe and FeSn, at 1.7 and 2.6 times the measured."}, "notes": ["BoltzTraP2 interpolated the bands from 3204 irreducible k-points. The sums over the Fermi surface are at 300 K, without spin–orbit coupling. The plasma frequency is Drude's, unscreened. All electrons are taken to have one mean free path λ, which isn't calculated. Correlations that make electrons heavier are left out."], "values": {"plasma_frequency_eV": 1.87, "rms_fermi_velocity_1e5_m_per_s": 1.61, "resistivity_times_mean_free_path_1e-16_ohm_m2": 24.6, "lowest_plasma_frequency_eV": 1.7, "highest_plasma_frequency_eV": 2.1, "resistivity_times_mean_free_path_along_best_axis_1e-16_ohm_m2": 20.4, "resistivity_times_mean_free_path_along_worst_axis_1e-16_ohm_m2": 28.8}, "structure": {"cell": {"a": 6.985, "b": 7.007, "c": 7.031, "alpha": 68.86, "beta": 72.61, "gamma": 60.48}, "sites": [["Mo", "1a", 0, 0, 0], ["Mo", "2i", 0.0578, 0.1364, 0.5531], ["Mo", "2i", 0.0744, 0.5305, 0.1545], ["Mo", "2i", 0.3004, 0.0529, 0.1605], ["Mo", "2i", 0.4352, 0.7169, 0.861], ["Ni", "1f", 0.5, 0, 0.5], ["Ni", "2i", 0.2198, 0.417, 0.4952], ["Ni", "2i", 0.3559, 0.3812, 0.83], ["Ni", "2i", 0.3665, 0.7154, 0.5035], ["P", "2i", 0.1003, 0.7348, 0.7677], ["P", "2i", 0.2982, 0.1291, 0.7748], ["P", "2i", 0.3002, 0.6664, 0.2362]], "relaxed_in": "r²SCAN", "starting_structure": "a calculated one from the Materials Project"}, "ground_state": {"method": "r²SCAN", "program": "dft", "energy_above_hull_meV_per_atom": 19, "magnetic_order": "none"}, "notes_on_the_results": {"notes": ["The plasma frequency is 2.10 eV at 18° from the normal to the ab plane, 1.79 at 17° from a and 1.70 at 22° from the normal to the ac plane, with a root mean square of 1.87. On their own k-mesh, these sums have 0.65 states per eV and atom at the Fermi level.", "The resistivity times λ is 20.4 × 10⁻¹⁶ Ω m² at 19° from the normal to the ab plane, 26.2 at 18° from [101] and 28.8 at 18° from [1−10], with a harmonic mean of 24.6."]}, "run_times": {"this_property": ["r²SCAN single point with band energies, 12 runs (22 atoms, 180 k-points): from 38 s (bands at 148 k-points) to 2.5 min (bands at 549 k-points) on 16 vCPUs, summing to 18 min.", "BoltzTraP2, band interpolation and Boltzmann transport, 3 runs (22 atoms, 11 bands): from 4 s (148 irreducible k-points) to 7 s (1,099 irreducible k-points) on 4 vCPUs (Intel Xeon), summing to 15 s.", "BoltzTraP2, band interpolation and Boltzmann transport (22 atoms, 11 bands, 3,204 irreducible k-points): 28 s on 32 vCPUs (AMD EPYC).", "Together these used 5.0 vCPU-hours."]}}